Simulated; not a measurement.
{"fragment": "MoO2(NH2)Br", "formula": "MoH2NO2Br", "face": "β-Mo₂N(001)", "about": "Part of a network of reactions for the thermal atomic layer deposition of Mo2N on itself. The slab was cut from the crystal at rev-vdW-DF2's lattice (a = 4.244, c = 7.987 Å), and is 10.3 Å thick, with its lowest 67% of atoms held and Mo and N outermost. In rev-vdW-DF2 it had the lowest surface energy of 12 endings with the film's own formula, of 8 low-index faces that aren't polar, each in its smallest cell. In rev-vdW-DF2's tests of this slab with Cl, CO and an adatom, a finer k-mesh than the energies' moved an energy of adsorption by up to 0.03 eV (1.3%), a wider cell (where the site was the same) by 0.01 eV (0.4%), and more held layers by 0.01 eV (0.6%), where the percentages are of those energies' mean size. In rev-vdW-DF2 3.5% of the bulk crystal's phonon modes are imaginary, down to 125i cm⁻¹, so it may distort, though this slab didn't. By that functional's static energies this ending would take up more N wherever the film is stable, so a lone fragment here binds to a face that would probably be partly covered. Vibrations are taken on a rigid slab, so by the reduced mass the stretch of a bond to one of its N, other than H's, can be a quarter or more too low. The film is taken to be this form of the crystal, though it may grow in another, or be amorphous.", "method": "Plane-wave PAW DFT. rev-vdW-DF2 made the structures and vibrations, from starts that learned potentials proposed, and r²SCAN+rVV10, optB88-vdW and RPBE are single points on those structures. optB88-vdW is close kin to rev-vdW-DF2, so their agreement shows little, and RPBE has no dispersion, so it binds large fragments too weakly. A star marks what is adsorbed. Each fragment is alone in its cell on a clean face, where a film that grows is crowded and rough. Energies are electronic, with no zero-point energy unless they say so. The slab is Mo72N36, with its lowest 72 atoms held, in a cell of 1.08 nm² by 25 Å, with a dipole correction. Its k-mesh is 2×2 shifted for structures and 3×3 shifted for energies, which are extrapolated from a Gaussian smearing of 0.2 eV. Each energy had a search for lower electronic states. rev-vdW-DF2's also tested for a magnet, and the other methods have spin only where it found one. Free molecules and solids were relaxed in rev-vdW-DF2 too, in cells and meshes of their own, and each method has one cutoff for them and the slab. Atoms count as bonded within 1.22 times the sum of their covalent radii plus 0.1 Å, and hollows of different stacking aren't told apart. Wavenumbers are with the slab held still, so by the reduced mass the stretch of a bond to one of its atoms is too low, by up to about half where that atom is much the lighter.", "search": "The learned potential PET-MAD relaxed 112 starts, which were made by docking it at random sites. It then tried 96 changes to the lowest. Another learned potential relaxed 144 more starts. DFT relaxed 3 of the proposed structures.", "known_errors": ["Against 9 binding energies of H, O and small molecules on Ru, Rh and Ir, derived from measurements, the mean absolute error was 0.33 eV (29% of the mean size) in rev-vdW-DF2, 0.49 (43%) in r²SCAN+rVV10, 0.33 (29%) in optB88-vdW and 0.29 (25%) in RPBE. In rev-vdW-DF2, all of them were too strong. RPBE's error is mostly that of NH₃ and two alkanes, which it binds too weakly or not at all. In rev-vdW-DF2, 7 differences between them of over 0.2 eV (0.61 on average) were 25% off, and 100% had the right sign. So rev-vdW-DF2 missed our pass mark (0.2 eV and 25%, with differences under 50% off and 85% right in sign). Trends between faces are barely tested. No measured case had a halogen, a precursor or a large ligand, or was on Mo or a compound.", "In all 26 whole reactions that were checked against tabulated enthalpies (of metal halides, carbonyls and RuO₄), all four methods put the way from the gaseous precursor to the film too far uphill, by a mean 1.6 to 1.9 eV a molecule (47% to 57% of the mean size). Their spread doesn't show this error, and how it's shared among the steps is unknown.", "A random 75 early fragments were searched again, about three times as hard and from another seed. In rev-vdW-DF2 that found a state over 0.1 eV lower (3% of a mean formation energy) in 6 of them, by at most 0.8 eV. The larger ones among them had had about 50 to 65 starts on PET-MAD, where later ones have 112."], "first_starts_that_became_something_else_on_PET-MAD": {"MoO2(NH2)* + Br*": 41, "MoO2Br* + NH2*": 2, "MoO(NH2)Br* + O*": 1}, "formation_energy_eV": {"reaction": "Mo(solid) + HBr(g) + NH3(g) + 2 H2O(g) → MoO2(NH2)Br* + 3 H2(g)", "rev-vdW-DF2": -5.59, "r²SCAN+rVV10": -5.95, "optB88-vdW": -5.92, "RPBE": -3.88, "range": "2.07 eV, 39% of their mean size (0.36 eV without RPBE)", "signs": "agree"}, "in_rev-vdW-DF2": {"bonded": "Mo to 4 Mo; Br to 1 Mo; N to 1 Mo; O to 1 Mo (×2)", "bonds_to_the_slab_Å": {"Mo1–Mo(s)": [2.7, 2.74, 2.89, 2.92], "Br2–Mo(s)": [2.63], "N3–Mo(s)": [2.16], "O6–Mo(s)": [2.0], "O7–Mo(s)": [1.99]}, "own_bonds_Å": {"Mo1–Br2": 2.69, "Mo1–N3": 2.17, "N3–H4": 1.02, "N3–H5": 1.02, "Mo1–O6": 1.84, "Mo1–O7": 1.86}, "bader_charge_e": -1.41, "bader_charges_e": {"Mo1": 1.48, "Br2": -0.53, "N3": -1.18, "H4": 0.36, "H5": 0.36, "O6": -0.96, "O7": -0.96}, "work_function_eV": {"clean": 4.15, "with_it": 4.33}, "d_band_centre_of_the_bonded_atoms_when_clean_eV": -0.3, "largest_move_of_a_slab_atom_Å": 0.14, "wavenumbers_cm-1": "72 83 131 136 169 218 228 244 311 367 403 455 497 598 668 694 742 752 1484 3358 3448", "poses_and_their_eV_above_it_on_the_structures_mesh": [["Mo to 4 Mo; Br to 1 Mo; N to 1 Mo; O to 1 Mo (×2)", 0.0], ["Mo to 4 Mo; Br to 1 Mo; N to 1 Mo; O to 1 Mo (×2)", 0.02], ["Mo to 4 Mo; Br to 1 Mo; N to 1 Mo; O to 1 Mo (×2)", 0.37]], "structure_Å": "Mo1 0.00 0.00 1.69; Br2 -1.74 1.94 2.38; N3 1.43 1.61 1.94; H4 1.14 2.49 2.35; H5 2.32 1.32 2.37; O6 1.40 -1.18 1.82; O7 -1.43 -1.19 1.77; Mo(s) 1.48 1.63 -0.22; Mo(s) -1.48 -1.29 -0.22; Mo(s) 1.47 -1.28 -0.17; Mo(s) -1.42 1.64 -0.22"}, "run_times": ["a search for a fragment's poses with the learned potential PET-MAD (115 atoms): 1,446 s on 16 vCPUs (Intel Xeon).", "relaxations with a learned potential, and not DFT (115 atoms): 27 s on one shared H100.", "rev-vdW-DF2 relaxation of a slab, 4 runs (108 to 115 atoms): 56 to 206 s each on 16 vCPUs (AMD EPYC, Intel Xeon).", "rev-vdW-DF2 single point on a slab, with a search for lower electronic states, 3 runs (108 to 115 atoms): 35 to 473 s each on 16 vCPUs (AMD EPYC, Intel Xeon).", "r²SCAN+rVV10 single point on a slab, with a search for lower electronic states, 2 runs (108 to 115 atoms): 285 to 332 s each on 16 vCPUs (AMD EPYC, Intel Xeon).", "optB88-vdW single point on a slab, with a search for lower electronic states, 2 runs (108 to 115 atoms): 159 to 247 s each on 16 vCPUs (Intel Xeon).", "RPBE single point on a slab, with a search for lower electronic states, 2 runs (108 to 115 atoms): 73 to 180 s each on 16 vCPUs (AMD EPYC, Intel Xeon).", "rev-vdW-DF2 force constants of an adsorbate by finite differences in the DFT code, 2 runs (115 atoms): 847 to 1,098 s each on 16 vCPUs (AMD EPYC, Intel Xeon)."]}